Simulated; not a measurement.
{"formula": "MgV2Co3Sb3", "space_group": "Cc", "property": "orbital make-up of the electronic states", "method": {"name": "r²SCAN, with Löwdin's projections of the states", "program": "our DFT code", "known_error": "In our tests on 61 crystals, our DFT code and VASP agreed within 0.05 eV on a centre and 1 point on a share nine times in ten, but another choice of orbitals often changes a share by 10 to 60% of itself, and typically moves a centre by 0.1 eV, or by 0.3 for an early metal's d and 0.7 for a metal's p."}, "notes": ["Our DFT code projects the states on free atoms' orbitals, made orthogonal by Löwdin's method, and our own script averages over energy, so counts and shares are approximate.", "A shell's centre is the mean energy of the middle 80% of its filled states, over all its element's atoms, and its marks are the means around their 10% and 90% points. Its count includes its share of the bonds, so a formally empty shell has one too.", "Energies are from the valence-band top, and states are counted down to −12 eV, or −17 for V 3d, Sb 5s and Sb 5p. A shell may have gaps between its marks, so its centre is a mean and needn't be a level. Weight in a distant band can pull a mark far out, and the centre too.", "The shares of the highest filled and the lowest empty state are means over any states that are degenerate with them. Those within 0.3 eV can differ, since a flatter band nearby can outweigh that state.", "The rest of the states lies in shells that aren't named, such as most elements' outer s, or in no orbital, as between the atoms. Most metals' empty p shells aren't projected on, so their neighbours' counts and shares take in part of that weight.", "These states are calculated without spin–orbit coupling, which would split Sb 5p."], "caution": "The crystal's structure or ground state is in some doubt; see the notes after the results.", "values": {"filled_shells": {"V 3d": {"electrons_per_atom": 3.9, "centre_eV": -1.64, "lower_mark_eV": -4.1, "upper_mark_eV": -0.4}, "Co 3d": {"electrons_per_atom": 8.1, "centre_eV": -1.64, "lower_mark_eV": -3.3, "upper_mark_eV": -0.6}, "Sb 5s": {"electrons_per_atom": 1.6, "centre_eV": -10.08, "lower_mark_eV": -11.1, "upper_mark_eV": -6.8}, "Sb 5p": {"electrons_per_atom": 3.9, "centre_eV": -3.65, "lower_mark_eV": -5.6, "upper_mark_eV": -1.0}}, "shares_within_0.3_eV_of_the_valence_band_top_percent": {"Co 3d": 44, "V 3d": 31, "Sb 5p": 15, "Sb 5s": 1, "the rest": 9}, "shares_within_0.3_eV_of_the_conduction_band_bottom_percent": {"V 3d": 68, "Co 3d": 24, "Sb 5p": 4, "Sb 5s": 1, "the rest": 2}, "shares_of_the_highest_filled_state_percent": {"Co 3d": 49, "V 3d": 27, "Sb 5p": 13, "Sb 5s": 1, "the rest": 10}, "shares_of_the_lowest_empty_state_percent": {"V 3d": 89, "Co 3d": 5, "Sb 5s": 2, "Sb 5p": 1, "the rest": 2}}, "structure": {"cell": {"a": 7.123, "b": 12.322, "c": 7.137, "beta": 109.56}, "sites": [["Mg", "4a", 0, 0.0841, 0], ["V", "4a", 0.0009, 0.2497, 0.4914], ["V", "4a", 0.4909, 0.0842, 0.4917], ["Co", "4a", 0.1033, 0.416, 0.3605], ["Co", "4a", 0.1278, 0.2599, 0.8604], ["Co", "4a", 0.1396, 0.0962, 0.3879], ["Sb", "4a", 0.2414, 0.0825, 0.7526], ["Sb", "4a", 0.2505, 0.2542, 0.2382], ["Sb", "4a", 0.2506, 0.4207, 0.7409]], "relaxed_in": "r²SCAN", "starting_structure": "a calculated one from the Open Quantum Materials Database"}, "ground_state": {"method": "r²SCAN", "program": "our DFT code", "energy_above_hull_meV_per_atom": 0, "magnetic_order": "none"}, "notes_on_the_results": {"notes": ["The remaining notes are on the crystal's structure and ground state.", "Without spin–orbit coupling, a narrow gap in r²SCAN of a compound of Sb, Te, Hg or Tl can be too wide as well as too narrow."]}, "run_times": {"this_property": ["Our DFT code, r²SCAN single point with density of states (18 atoms, 5×5×5 k-mesh, 900-point k-mesh for the density of states): 2.3 min on 16 vCPUs (AMD EPYC)."]}}